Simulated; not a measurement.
{"formula": "UNi4P2", "space_group": "P4_2/mnm", "property": "orbital make-up of the electronic states", "method": {"name": "r²SCAN, with Löwdin's projections of the states", "program": "our DFT code", "known_error": "In our tests on 61 crystals, our DFT code and VASP agreed within 0.05 eV on a centre and 1 point on a share nine times in ten, but another choice of orbitals often changes a share by 10 to 60% of itself, and typically moves a centre by 0.1 eV, or by 0.3 for an early metal's d and 0.7 for a metal's p."}, "notes": ["Our DFT code projects the states on free atoms' orbitals, made orthogonal by Löwdin's method, and our own script averages over energy, so counts and shares are approximate.", "A shell's centre is the mean energy of the middle 80% of its filled states, over all its element's atoms, and its marks are the means around their 10% and 90% points. Its count includes its share of the bonds, so a formally empty shell has one too.", "Energies are from the Fermi level, and states are counted down to −12 eV, or −17 for U 6d and P 3p. A shell may have gaps between its marks, so its centre is a mean and needn't be a level. Weight in a distant band can pull a mark far out, and the centre too.", "In reality the 5f states of U are much changed by spin–orbit coupling and by correlation, which are left out, so their figures are only a rough guide.", "Densities of states are of both spins, and are converged to about 5%, except beside narrow peaks and in dips. Those at the Fermi level are averaged over about 0.1 eV, so beside a steep edge they take in its tail.", "The rest of the states lies in shells that aren't named, such as most elements' outer s, or in no orbital, as between the atoms. Most metals' empty p shells aren't projected on, so their neighbours' counts and shares take in part of that weight.", "The d shell of U is wide enough to take in part of the neighbours' states, so its weight in the filled states and at the Fermi level can be too high.", "The remaining notes are on the crystal's structure and ground state.", "A partly filled 5f shell has several states in r²SCAN, and a calculation can end in one that is up to 0.1 eV per atom above the lowest, with another gap and another ranking of the magnetic orders. In our tests, r²SCAN's volumes for metals with moments on uranium ran from 4% too small to 7% too large.", "DFT can miss strong correlation in the 5f bands of uranium, so the real states at the Fermi level may be quite different.", "r²SCAN can give a metal moments that are too large, or that the real one lacks, and can choose the wrong order."], "caution": "The crystal's structure or ground state is in some doubt; see the notes after the results.", "structure": {"cell": {"a": 7.042, "c": 3.628}, "sites": [["U", "2a", 0, 0, 0], ["Ni", "8i", 0.1603, 0.588, 0], ["P", "4f", 0.2799, 0.2799, 0]], "relaxed_in": "r²SCAN", "starting_structure": "a calculated one from the Materials Project"}, "values": {"filled_shells": {"U 6d": {"electrons_per_atom": 3.2, "centre_eV": null, "lower_mark_eV": null, "upper_mark_eV": -0.9}, "U 5f": {"electrons_per_atom": 2.9, "centre_eV": -1.01, "lower_mark_eV": -3.6, "upper_mark_eV": -0.2}, "Ni 3d": {"electrons_per_atom": 8.8, "centre_eV": -2.15, "lower_mark_eV": -4.1, "upper_mark_eV": -0.7}, "P 3p": {"electrons_per_atom": 3.6, "centre_eV": -4.93, "lower_mark_eV": -6.9, "upper_mark_eV": -1.5}}, "states_at_the_fermi_level_per_eV_per_atom": 0.73, "mean_states_per_eV_per_atom_in_ranges_from_the_fermi_level": {"−1.5 to 0 eV": 1.43, "−0.3 to 0 eV": 0.94, "0 to 0.3 eV": 0.59, "0 to 1.5 eV": 0.95}, "shares_at_the_fermi_level_percent": {"Ni 3d": 55, "U 5f": 22, "P 3p": 12, "U 6d": 6, "the rest": 5}, "states_at_the_fermi_level_per_eV_per_atom_of_its_element": {"U 6d": 0.33, "U 5f": 1.12, "Ni 3d": 0.71, "P 3p": 0.31}}, "ground_state": {"method": "r²SCAN", "program": "our DFT code", "energy_above_hull_meV_per_atom": 0, "magnetic_order": "antiferromagnetic"}, "notes_on_the_results": {"notes": ["Part of U 6d lies far down, among the s bands, which pull its lower mark down to −10.7 eV, and can pull its centre too, which comes out at −4.19 eV, so neither is given as a value.", "Within 1.5 eV of the Fermi level the density of states, per eV and atom and averaged over about 0.1 eV, is highest (2.06) at −1.20 eV. Within 1.5 eV of the Fermi level it is lowest (0.47) at +0.30 eV.", "The remaining notes are on the crystal's structure and ground state.", "The ground state's moments on uranium are the spins alone, without the orbital moments that spin–orbit coupling brings. The real moments on uranium, and their order, may be quite different, and in many such metals they vanish."]}, "run_times": {"this_property": ["Our DFT code, r²SCAN single point with density of states (14 atoms, 250 k-points, 1,800-point k-mesh for the density of states, spin-polarised): 1.8 min on 16 vCPUs (AMD EPYC)."]}}